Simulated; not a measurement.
{"series": "The size of Pt on a site of Ti in metals", "what_changes": "the host", "about": "These values are gathered from the members' own records, and the series may have further members that aren't given here. A pair of members is compared in the methods that have both. The methods disagree on it if two put it in opposite orders, each by more than any stated margin, and it's otherwise too close to tell if one is within that margin. Signs are counted likewise. A percentage is null where the mean size is within the margin. Agreement between methods doesn't show that they're right.", "quantities": [{"quantity": "the relaxation volume, in Å³", "methods_and_checks": ["Plane-wave PAW DFT, from supercells' stresses, with each method on its own lattice. On about 4×4×4 k-points the main method (PBEsol, or RPBE in Fe, Co and Ni) missed 63 measured volumes of solutes and vacancies in elemental metals by just over 25% of their mean size on average, with every clear sign right, which narrowly fails a mark that was set beforehand. It was worst in iron and for both vacancies that were checked, whose contractions came out about twice the measured ones. No compound was checked. The series' departures from straight lines depend on the k-mesh, and are unsure."], "members": [{"member": "C54 TiSi2", "PBEsol": -1.6, "r²SCAN": -1.3, "RPBE": -1.0}, {"member": "rock-salt TiC", "PBEsol": 1.1, "r²SCAN": 1.0, "RPBE": 1.2}, {"member": "rock-salt TiN", "PBEsol": 6.3, "r²SCAN": 6.7, "RPBE": 7.2}], "agreement": {"margin": 0.7, "all methods": {"on_each_member's_sign": {"agree": 3, "disagree": 0}, "on_each_pair's_order": {"agree": 3, "disagree": 0}}, "r²SCAN against PBEsol": {"on_each_member's_sign": {"agree": 3, "disagree": 0}, "on_each_pair's_order": {"agree": 3, "disagree": 0}, "mean_difference": 0.2, "mean_absolute_difference_as_percent_of_the_mean_size": 8.9, "mean_absolute_difference_in_changes_between_members_as_percent_of_their_mean_size": 6.3}, "RPBE against PBEsol": {"on_each_member's_sign": {"agree": 3, "disagree": 0}, "on_each_pair's_order": {"agree": 3, "disagree": 0}, "mean_difference": 0.533, "mean_absolute_difference_as_percent_of_the_mean_size": 17.8, "mean_absolute_difference_in_changes_between_members_as_percent_of_their_mean_size": 10.1}}}]}